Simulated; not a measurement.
{"formula": "CsCaH3", "space_group": "Pm-3m", "property": "relaxed structure and formation energy", "method": {"name": "r²SCAN", "program": "our DFT code", "known_error": "On compounds other than oxides and halides in our tests, it missed measured formation enthalpies by 0.06 eV per atom and volumes by 1.6% on average. Its competing phases and elements may have used one too. Put on one zero, their energies agreed within 0.13 meV per atom in nine of ten, but about one magnetic run in fifty ended in another state."}, "notes": ["A learned potential took the relaxation's first steps, and DFT finished it. No distortion of lower symmetry was looked for, except any that an order of spins or orbitals brings, so the crystal may be unstable against one.", "The hull is built from a list of measured and predicted phases of these elements, in the same method. Most of those were relaxed by a learned potential and then loosely by DFT, which in a few left the potential's cell as it was.", "The formation energy leaves out zero-point energy, which matters with so much hydrogen.", "The formation energy is relative to bcc Cs, fcc Ca and H₂ molecules.", "The gap in r²SCAN is typically 20 to 30% too narrow, by our tests."], "caution": "Some of these results are doubtful; see the notes after them.", "values": {"formation_energy_eV_per_atom": -0.509, "energy_above_hull_meV_per_atom": 6, "cohesive_energy_eV_per_atom": 2.46, "band_gap_eV": 3.64, "gap_is_direct": true, "least_direct_gap_eV": 3.64, "density_g_per_cm3": 3.0, "volume_Å3_per_atom": 19.51, "magnetic_order": "none", "dimensions_of_bonding": 3, "is_polar": false, "nearest_neighbours_Å": {"Ca–H": 2.3, "Cs–H": 3.25}, "neighbours": {"Cs": "12 H at 3.25 Å [CsH₁₂ cuboctahedron]", "Ca": "6 H at 2.30 Å [CaH₆ octahedron]", "H": "2 Ca at 2.30 Å (180° apart) and 4 Cs at 3.25 Å"}, "shortest_distances_of_other_pairs_Å": {"Cs–Ca": 3.99}, "lowest_mixture_of_other_formulas": [{"formula": "Cs2CaH4", "space_group": "I4/mmm", "share_of_atoms": 0.7, "formation_energy_eV_per_atom": -0.448, "structure_is_from": "the Materials Project"}, {"formula": "CaH2", "space_group": "Pnma", "share_of_atoms": 0.3, "formation_energy_eV_per_atom": -0.673, "structure_is_from": "the Materials Project"}], "energy_above_that_mixture_meV_per_atom": 6}, "structure": {"cell": {"a": 4.603}, "sites": [["Cs", "1a", 0, 0, 0], ["Ca", "1b", 0.5, 0.5, 0.5], ["H", "3c", 0, 0.5, 0.5]], "relaxed_in": "r²SCAN", "before_relaxation": {"source": "a calculated one from the Materials Project", "space_group": "Pm-3m", "cell": {"a": 4.621}, "sites": [["Cs", "1a", 0, 0, 0], ["Ca", "1b", 0.5, 0.5, 0.5], ["H", "3c", 0, 0.5, 0.5]]}}, "repeats": [{"of": "relaxation and ground state", "report": ["VASP relaxed CsCaH₃ again in r²SCAN, from our DFT code's structure but with its own starting spins, with VASP's own PAW files and energies of the elements. Our DFT code's values are in brackets.", "It has space group Pm-3m, with a = 4.599 Å (4.603 Å).", "Formation energy: −0.511 eV per atom (−0.509).", "Volume: 19.45 Å³ per atom (19.51).", "Gap: 3.64 eV (3.64)."], "run_times": {"this_calculation": ["The learned potential PET-OMat, finite-difference Hessian to precondition DFT's relaxation (5 atoms): 10 s on 4 vCPUs (Intel Xeon)."]}}], "notes_on_the_results": {"notes": ["Learned potentials relaxed some other structures of this formula and put them higher, and DFT didn't calculate them, so one may still be lower. The nearest is in space group R-3m, and is estimated to lie about 45 meV per atom higher.", "The relaxed crystal is itself among the listed phases, one from the Materials Project, and the Materials Project or the COD lists a sample in its space group.", "No moments survive from a start with parallel spins.", "The band gap is direct, at M."]}, "run_times": {"relaxation_and_ground_state": ["Our DFT code, r²SCAN single point, 2 runs (5 atoms): 5 s (5×5×5 k-mesh, spin-polarised) and 5 s (500 k-points) on 4 vCPUs (AMD EPYC).", "Our DFT code, r²SCAN relaxation (5 atoms, 5×5×5 k-mesh, 4 steps): 5 s on 4 vCPUs (AMD EPYC).", "Our DFT code, r²SCAN single point with band energies, 3 runs (5 atoms, 5×5×5 k-mesh): from 4 s (bands at 19 k-points) to 5 s (bands at 51 k-points) on 4 vCPUs (AMD EPYC), summing to 13 s.", "Together these used 1.9 vCPU-minutes."]}}